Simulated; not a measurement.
{"formula": "Pd4PtBi2", "space_group": "C2/m", "property": "relaxed structure and formation energy", "method": {"name": "r²SCAN", "program": "dft", "known_error": "On compounds other than oxides and halides in our tests, it missed measured formation enthalpies by 0.06 eV per atom and volumes by 1.6% on average. Its competing phases and elements may have used any of our builds. Put on one zero, their energies agreed within 0.13 meV per atom in nine of ten, but about one magnetic run in fifty ended in another state."}, "notes": ["A learned potential took the relaxation's first steps, and DFT finished it. No distortion of lower symmetry was looked for, except any that an order of spins or orbitals brings, so the crystal may be unstable against one.", "The values with spin–orbit coupling rest on a further run, with no atom moved. All the others leave it out. In our tests on four compounds of Pb, formation energies lay 0.12 eV per atom below measured enthalpies on average without the coupling, and 0.03 below with it.", "The hull is built from a list of measured and predicted phases of these elements, in the same method. Most of those were relaxed by a learned potential and then loosely by DFT, which in a few left the potential's cell as it was.", "In our tests the cohesive energies of 22 transition metals missed by 0.4 eV per atom on average, and a compound carries its elements' errors in proportion.", "Without spin–orbit coupling, which lowers free atoms of Tl, Pb, Bi and Po, the cohesive energy is too high.", "The states at the Fermi level are averaged over about 0.1 eV.", "A label such as Pd1 counts that element's sites, in the structure's order.", "The formation energy is relative to fcc Pd (ferromagnetic in r²SCAN, unlike the real metal; the moments lower that metal by about 10 meV per Pd atom), fcc Pt and rhombohedral Bi.", "Our list of phases has no other structure of this formula, so none was compared."], "structure": {"cell": {"a": 14.355, "b": 5.844, "c": 6.815, "beta": 117.18}, "sites": [["Pd", "4i", 0.0951, 0, 0.4114], ["Pd", "4i", 0.3664, 0, 0.1367], ["Pd", "8j", 0.2262, 0.2473, 0.266], ["Pt", "4g", 0, 0.251, 0], ["Bi", "4i", 0.1313, 0, 0.8562], ["Bi", "4i", 0.3993, 0, 0.5929]], "relaxed_in": "r²SCAN", "before_relaxation": {"source": "a calculated one, made by putting other elements into a structure from the Materials Project or the Crystallography Open Database and relaxing it with the learned potential PET-OMat", "space_group": "C2/m", "cell": {"a": 14.506, "b": 5.869, "c": 6.922, "beta": 117.18}, "sites": [["Pd", "4i", 0.0959, 0, 0.4077], ["Pd", "4i", 0.3652, 0, 0.1312], ["Pd", "8j", 0.2263, 0.2487, 0.2681], ["Pt", "4g", 0, 0.2516, 0], ["Bi", "4i", 0.132, 0, 0.8552], ["Bi", "4i", 0.4002, 0, 0.5907]]}}, "values": {"formation_energy_eV_per_atom": -0.214, "energy_above_hull_meV_per_atom": 22, "cohesive_energy_eV_per_atom": 4.02, "band_gap_eV": 0.0, "states_at_fermi_level_per_eV_per_atom": 0.39, "unenhanced_sommerfeld_coefficient_mJ_per_K2_per_mol_of_atoms": 0.93, "density_g_per_cm3": 13.57, "volume_Å3_per_atom": 18.16, "magnetic_order": "none", "formation_energy_with_spin_orbit_eV_per_atom": -0.143, "band_gap_with_spin_orbit_eV": 0.0, "states_at_fermi_level_with_spin_orbit_per_eV_per_atom": 0.43, "dimensions_of_bonding": 3, "is_polar": false, "nearest_neighbours_Å": {"Pd–Bi": 2.82, "Pd–Pd": 2.85, "Pt–Bi": 2.87}, "neighbours": {"Pd1": "4 Bi (1 at 2.83, 1 at 2.91 and 2 at 2.92 Å), 5 Pd (2 at 2.88, 2 at 2.91 and 1 at 3.45 Å) and 2 Pt at 2.89 Å", "Pd2": "4 Pd (2 at 2.85 and 2 at 2.92 Å), 2 Pt at 2.88 Å and 5 Bi (3 at 2.92, 1 at 3.01 and 1 at 3.02 Å)", "Pd3": "4 Bi at 2.82 to 2.94 Å, 7 Pd at 2.85 to 2.95 Å and 1 Pt at 2.91 Å [anticuboctahedron]", "Pt": "4 Bi (2 at 2.87 and 2 at 2.89 Å), 6 Pd (2 at 2.88, 2 at 2.89 and 2 at 2.91 Å) and 2 Pt at 2.91 and 2.93 Å [cuboctahedron]", "Bi1": "9 Pd at 2.83 to 3.02 Å and 2 Pt at 2.89 Å", "Bi2": "8 Pd at 2.82 to 3.01 Å and 2 Pt at 2.87 Å"}, "shortest_distances_of_other_pairs_Å": {"Bi–Bi": 3.65}, "lowest_mixture_of_other_formulas": [{"formula": "Pd5Bi2", "space_group": "C2/m", "share_of_atoms": 0.8, "formation_energy_eV_per_atom": -0.256, "structure_is_from": "the Materials Project"}, {"formula": "PtBi", "space_group": "P6_3/mmc", "share_of_atoms": 0.114, "formation_energy_eV_per_atom": -0.277, "structure_is_from": "the Materials Project"}, {"formula": "Pt", "share_of_atoms": 0.086}], "energy_above_that_mixture_meV_per_atom": 22}, "notes_on_the_results": {"notes": ["No lower state came from starting with parallel or opposed spins."]}, "run_times": {"relaxation_and_ground_state": ["The learned potential PET-MAD, first guess at the structure, which DFT may not use (14 atoms): 12 s on 4 vCPUs (Intel Xeon).", "r²SCAN single point, 2 runs (14 atoms): 29 s (32 k-points, spin-polarised) and 34 s (128 k-points, light settings) on 4 vCPUs (Intel Xeon).", "r²SCAN single point, 9 runs: from 8 s (14 atoms, 128 k-points, spin-polarised, light settings) to 71 s (28 atoms, 64 k-points, spin-polarised, light settings) on 16 vCPUs, summing to 4.0 min.", "r²SCAN relaxation, 2 runs (14 atoms): 17 s (360 k-points, 4 steps) and 32 s (147 k-points, 5 steps) on 16 vCPUs.", "r²SCAN single point with band energies (14 atoms, 200 k-points, bands at 261 k-points): 28 s on 16 vCPUs (AMD EPYC).", "r²SCAN single point with density of states (14 atoms, 75 k-points, 600-point k-mesh for the density of states): 11 s on 16 vCPUs (AMD EPYC).", "r²SCAN+SOC single point with density of states (14 atoms, 75 k-points, 600-point k-mesh for the density of states): 44 s on 16 vCPUs (AMD EPYC).", "Together these used 1.7 vCPU-hours."]}}